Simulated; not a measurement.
{"formula": "ZnCo3(P2O7)2", "space_group": "P2_1/c", "property": "refractive index and optical absorption", "method": {"name": "r²SCAN+U by independent particles, moved to HSE06's gap, without excitons, local fields, phonons or spin–orbit coupling", "program": "dft", "known_error": "We have no test on magnets, and in our tests on 54 other crystals with direct gaps over 1.2 eV, it missed the refractive index measured below the gap by 3% on average."}, "notes": ["In a magnet one shift for all transitions is crude, and those within an ion's own shell, which colour many such crystals, are missing.", "The onsets share the error of HSE06's gap. In our tests on 44 magnetic insulators of 3d metals, HSE06 missed the measured gap, mostly an edge of absorption, by 0.7 eV on average, and was usually too wide.", "Coordinates of k are in the reciprocal axes of the conventional cell.", "The remaining notes are on the crystal's structure and ground state.", "In our tests on oxides, the gap in r²SCAN with a U missed measured ones by 0.5 eV on average, and was about as often too wide as too narrow.", "r²SCAN+U can choose the wrong magnetic order, or give one to a crystal that really has none."], "values": {"refractive_index_at_long_wavelengths": 1.74, "electronic_permittivity": 3.04, "refractive_index_at_589_nm": 1.76, "birefringence_at_long_wavelengths": 0.006, "birefringence_at_589_nm": 0.006, "abbe_number": 57, "onset_of_direct_absorption_at_1_per_μm_eV": 4.55, "onset_above_band_gap_eV": 0.18, "onset_of_direct_absorption_at_10_per_μm_eV": 6.54, "direct_absorption_at_589_nm_per_μm": 0, "efficiency_of_an_ideal_solar_cell_0.5_μm_thick_by_direct_absorption_percent": 0.0}, "structure": {"cell": {"a": 7.283, "b": 7.283, "c": 9.687, "beta": 114.02}, "sites": [["Zn", "2a", 0, 0, 0], ["Co", "2b", 0.5, 0, 0], ["Co", "4e", 0.3159, 0.1269, 0.4771], ["P", "4e", 0.0865, 0.0995, 0.6954], ["P", "4e", 0.3618, 0.7011, 0.184], ["O", "4e", 0.1229, 0.2483, 0.5988], ["O", "4e", 0.1272, 0.5599, 0.8316], ["O", "4e", 0.1596, 0.5906, 0.1515], ["O", "4e", 0.2176, 0.1265, 0.8657], ["O", "4e", 0.2955, 0.618, 0.5988], ["O", "4e", 0.4768, 0.5848, 0.116], ["O", "4e", 0.4681, 0.7122, 0.3555]], "relaxed_in": "r²SCAN+U (U = 2.3 eV on Co)", "starting_structure": "a calculated one from the Materials Project"}, "ground_state": {"method": "r²SCAN+U", "program": "dft", "energy_above_hull_meV_per_atom": 51, "magnetic_order": "antiferromagnetic"}, "notes_on_the_results": {"notes": ["Every transition is moved up by 1.14 eV, which makes the least direct gap 4.38 eV, as in HSE06. That is also its band gap, to within 0.02 eV.", "The transition across r²SCAN+U's least direct gap, at the zone-boundary point k = (0.5, 0.5, −0.5), is forbidden or nearly so: its Kane energy 2|p|²/m is under 0.01 eV. No transition at that point up to 3.0 eV higher has a mean Kane energy of 1 eV.", "Some polarisation reaches 1 per μm at 4.38 eV, and each has done so by 4.82 eV. But they don't all reach it at once until 4.97 eV."]}, "run_times": {"this_property": ["HSE06 single point with band energies (44 atoms, 18 k-points, bands at 8 k-points, spin-polarised): 3.3 min on 32 vCPUs (Intel Xeon).", "r²SCAN+U single point with independent-particle optics (44 atoms, 90 k-points, 308 bands, k·p interpolation between the k-points, spin-polarised): 8.7 min on 16 vCPUs (Intel Xeon).", "r²SCAN+U single point with independent-particle optics (44 atoms, 90 k-points, 1 k-point for the optics, 93 empty bands, spin-polarised): 11 min on 16 vCPUs (Intel Xeon).", "Together these used 7.0 vCPU-hours."]}}